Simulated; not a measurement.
{"material": "amorphous In₂O₃", "defect": "interstitial C", "method": "These results are calculated by density functional theory, in the hybrid HSE06 unless a key names another functional. The film is modelled by 6 periodic cells, with no surface, which were chosen from 8 for a low energy and a wide gap. First the learned potential PET-MAD-S 1.6 quenched them from the melt at about 60 K/ps, with springs to keep hot anions from pairing. r²SCAN then aged each by keeping whichever of over 100 local disturbances lowered it, and r²SCAN+rVV10 relaxed it to zero stress. Plain r²SCAN then relaxed its atoms once more. Each site is a random hollow of a cell. The film only relaxes about the defect, and isn't melted or annealed with it, so an impurity that was there during growth may be bonded otherwise. The search can move the defect by a bond or more, and to another place at each charge. Our plane-wave PAW DFT code relaxed each charge at fixed volume and spin, first in r²SCAN (500 eV) from distorted starts and from the neighbouring charges' structures, and then in HSE06 (450 eV) from the best of those, at the k-point (¼, ¼, ¼), with Γ too for the band edges. Spin–orbit coupling and zero-point motion are left out. Charged cells have Kumagai and Oba's correction, and vertical levels that of Gake et al., both in our own code, with the film's dielectric constants from perturbation theory in r²SCAN, at Γ in one to three of its cells.", "known_error": "In our tests, mostly on vacancies, H and main-group guests in oxides and nitrides, a site's thermodynamic level in HSE06 moved by 0.05 eV in VASP at the same structures (root mean square), by 0.2 in a cell four times as large, and by 0.2 with 60% more starts, which moved a mean of six sites by 0.1. Most hardly moved, and a few by 1 eV or more. Those starts moved HSE06's vertical levels by 0.4 eV, and formation energies in both HSE06 and r²SCAN by 0.2, apart from two sites in Si₃N₄. Where we compared them, HSE06's gaps of such cells lay from about 1.5 eV under measured ones (SiO₂ and AlN) to about 1 over (Nb₂O₅), so whether a level near an edge is in a real film's gap isn't settled.", "check_against_measurements": "In HSE06, eleven vertical levels in amorphous oxides were 0.9 eV from measured absorption, photoemission and detrapping energies (root mean square), which misses our bar of 0.6, though an absorption also has the attraction that these leave out. The error in a change was 1.2 eV, against 2.1 for predicting none. HSE06's thermodynamic levels in two silicate glasses failed against redox potentials in melts: under 80% of pairs were in order, and changes were worse than predicting none. A melt compensates each charge and these cells don't, and the errors follow the defect's charge, by about 1 eV for each unit.", "definitions": "A level is the Fermi level at which two relaxed charges are equal in energy, whatever barrier lies between them. A vertical level keeps the atoms of its first charge, and has no attraction between electron and hole. Each method's edges are its own highest filled and lowest empty levels of the same cell with nothing added. They can be tail states, and they and the film's own traps can lie on the miscoordinated atoms that a fast quench leaves. U is the level at which a charge gains an electron less that at which it loses one. It is given only at sites where every carrier is on or beside the defect, and the spin on the C changes in both steps with no bond between anions made or broken, so its mean needn't be the difference of the mean levels. A carrier counts as spread if under about half of it lies in a sphere of 15 atoms' volume. So small a cell can't hold a shallow, hydrogen-like state. A state with no unpaired electron is spin-restricted. Each method has its own state of each charge, which is the lowest that it found, except that one with a spread carrier has to be 0.7 eV lower to count, and one with a carrier trapped elsewhere 0.5 eV. Charges that weren't tried can be lower, as the film itself can trap further carriers. A bond is any contact within 0.45 Å of the covalent radii's sum that no third atom bridges at over 80°. Formation energies have the Fermi level at the method's own valence edge, and exchange atoms with graphite. They leave out what the glass itself gained, where undoing the defect shows a gain. If the C held all the change, its formal valence would be the charge. An atom's spin or share is that in its Voronoi cell.", "charges_tried": ["+4", "+3", "+2", "+1", "0", "−1", "−2", "−3", "−4"], "site": "6 of 6", "place_angstrom": [2.58, 9.16, 0.62], "the_host_cells_atoms_by_number_of_bonds_in_r2scan": {"In": {"4": 2, "5": 14, "6": 26}, "O": {"3": 18, "4": 45}}, "structure_before_relaxing_made_from_the_r2scan_host": {"lattice_angstrom": [[11.259, -0.035, -0.654], [-0.027, 11.028, 0.091], [-0.638, 0.089, 11.024]], "positions_angstrom": {"In1": [0.72, 10.88, 9.2], "In2": [7.15, 8.45, 10.65], "In3": [4.49, 6.58, 10.65], "In4": [0.12, 1.04, 3.7], "In5": [6.17, 4.48, 4.5], "In6": [6.63, -0.08, 4.91], "In7": [7.61, 6.42, 7.94], "In8": [10.41, 7.83, 2.29], "In9": [1.18, 4.99, 9.66], "In10": [8.27, 10.17, 2.39], "In11": [10.81, 8.02, 9.07], "In12": [3.63, 9.6, 10.62], "In13": [7.71, 7.74, 4.87], "In14": [8.23, 2.53, 2.06], "In15": [1.79, 7.67, 4.61], "In16": [1.99, 6.27, 1.59], "In17": [2.97, 4.67, 5.1], "In18": [6.49, 0.82, 10.46], "In19": [0.87, 2.53, 6.79], "In20": [9.32, 2.75, 8.66], "In21": [5.06, 8.12, 2.64], "In22": [4.71, 7.29, 5.83], "In23": [-0.7, 5.95, 6.53], "In24": [1.87, 10.05, 2.02], "In25": [1.62, 2.41, 0.79], "In26": [3.01, 10.61, 6.04], "In27": [4.08, 4.63, 8.11], "In28": [4.63, 3.55, 1.15], "In29": [5.5, 9.62, 8.06], "In30": [9.04, 2.07, 5.19], "In31": [2.17, 7.76, 7.84], "In32": [10.31, 10.77, -0.1], "In33": [6.56, 4.09, 10.12], "In34": [7.63, 5.96, 1.83], "In35": [10.71, 9.65, 5.24], "In36": [3.25, 1.99, 3.69], "In37": [8.71, 10.1, 7.73], "In38": [10.16, 5.12, -0.29], "In39": [6.27, 1.98, 7.12], "In40": [0.11, 4.35, 3.65], "In41": [3.28, 1.84, 8.97], "In42": [5.28, 0.47, 1.94], "O43": [10.8, 5.76, 1.65], "O44": [1.98, 3.65, 8.28], "O45": [2.46, 2.71, 5.44], "O46": [6.4, 7.57, 1.16], "O47": [0.03, 9.66, 11.04], "O48": [4.36, 3.42, 9.99], "O49": [8.71, 8.06, 8.79], "O50": [2.01, 0.73, 7.52], "O51": [0.33, 6.61, 8.25], "O52": [1.97, 5.71, 3.6], "O53": [1.72, 1.25, 10.27], "O54": [8.78, 3.69, 0.42], "O55": [10.75, 9.52, 7.48], "O56": [9.86, 0.67, 8.89], "O57": [3.73, 7.26, 1.06], "O58": [8.85, 0.79, 0.81], "O59": [7.88, 0.71, 6.55], "O60": [6.47, 7.98, 6.83], "O61": [3.58, 1.78, 1.6], "O62": [7.17, 2.28, 9.05], "O63": [5.83, 5.66, 8.89], "O64": [2.01, 9.12, 9.42], "O65": [6.0, 6.63, 4.13], "O66": [10.35, 10.03, 3.13], "O67": [0.6, 0.63, 1.64], "O68": [1.29, 2.82, 2.88], "O69": [7.2, 10.22, 9.25], "O70": [0.07, 6.41, 10.91], "O71": [4.99, 0.82, 3.92], "O72": [8.54, 7.45, 2.99], "O73": [7.96, 0.91, 3.56], "O74": [4.39, 3.87, 3.46], "O75": [1.46, 9.16, 6.14], "O76": [-1.11, 3.02, 7.43], "O77": [10.92, 0.86, 5.14], "O78": [4.58, 0.19, 9.49], "O79": [11.7, 4.45, 5.03], "O80": [3.84, 8.84, 7.1], "O81": [8.66, 9.43, 5.66], "O82": [3.89, 9.91, 1.58], "O83": [-0.4, 3.61, 10.58], "O84": [6.63, 9.36, 3.66], "O85": [3.76, 8.4, 4.26], "O86": [5.19, 0.07, 6.49], "O87": [10.0, 2.68, 3.29], "O88": [10.95, 7.44, 4.43], "O89": [6.58, 10.27, 0.96], "O90": [7.65, 4.31, 3.07], "O91": [8.5, 6.41, -0.04], "O92": [9.36, 9.09, 0.81], "O93": [2.63, 6.5, 6.2], "O94": [7.21, 3.11, 5.65], "O95": [1.22, 8.18, 2.58], "O96": [2.67, 4.4, 0.62], "O97": [8.54, 6.17, 6.06], "O98": [4.43, 2.69, 7.41], "O99": [2.13, 0.1, 3.97], "O100": [5.13, 8.39, 9.74], "O101": [6.36, 2.08, 1.05], "O102": [3.0, 6.17, 9.16], "O103": [8.54, 4.75, 8.85], "O104": [4.83, 5.14, 6.11], "O105": [6.05, 4.98, 0.72], "C106": [2.58, 9.16, 0.62]}}, "gap_in_hse06_ev": 1.91, "gap_in_r2scan_ev": 0.88, "levels": [{"charges": "+4/+3", "above_valence_edge_in_hse06_ev": null, "below_conduction_edge_in_hse06_ev": null, "notes_on_hse06": ["Here there is no value, as a carrier is spread over the cell at charge +3."]}, {"charges": "+3/+2", "above_valence_edge_in_hse06_ev": null, "below_conduction_edge_in_hse06_ev": null, "notes_on_hse06": ["Here there is no value, as a carrier is spread over the cell at charge +3."]}, {"charges": "+2/+1", "above_valence_edge_in_hse06_ev": null, "below_conduction_edge_in_hse06_ev": null, "notes_on_hse06": ["Here there is no value, as a carrier is spread over the cell at charge +1."]}, {"charges": "+1/0", "above_valence_edge_in_hse06_ev": null, "below_conduction_edge_in_hse06_ev": null, "notes_on_hse06": ["Here there is no value, as a carrier is spread over the cell at charge +1 and 0."]}, {"charges": "0/−1", "above_valence_edge_in_hse06_ev": null, "below_conduction_edge_in_hse06_ev": null, "notes_on_hse06": ["Here there is no value, as a carrier is spread over the cell at charge 0 and −1."]}, {"charges": "−1/−2", "above_valence_edge_in_hse06_ev": null, "below_conduction_edge_in_hse06_ev": null, "notes_on_hse06": ["Here there is no value, as a carrier is spread over the cell at charge −1 and −2."]}, {"charges": "−2/−3", "above_valence_edge_in_hse06_ev": null, "below_conduction_edge_in_hse06_ev": null, "notes_on_hse06": ["Here there is no value, as a carrier is spread over the cell at charge −2 and −3."]}, {"charges": "−3/−4", "above_valence_edge_in_hse06_ev": null, "below_conduction_edge_in_hse06_ev": null, "notes_on_hse06": ["Here there is no value, as a carrier is spread over the cell at charge −3 and −4."]}, {"charges": "+4/+2", "above_valence_edge_in_hse06_ev": 1.93, "below_conduction_edge_in_hse06_ev": -0.02, "above_valence_edge_in_r2scan_ev": 1.05, "notes_on_hse06": ["Here it lies above the conduction edge, so charge +2 is at best metastable."]}], "vertical_levels": [{"from_charge": "+2", "to_charge": "+3", "above_valence_edge_in_hse06_ev": -0.52, "below_conduction_edge_in_hse06_ev": 2.43, "notes_on_hse06": ["Here it lies within the valence band."]}], "states_in_hse06": [{"charge": "+4", "unpaired_electrons": 0, "lowest_of_the_charges_tried_at_fermi_levels": "throughout the gap", "formation_energy_in_r2scan_ev": -3.14, "correction_included_in_hse06_ev": 1.58, "bonds_of_the_added_C": "O at 1.26, O at 1.27, O at 1.31 Å", "unpaired_electrons_tried_in_either_method": [0], "starts": {"HSE06": 1, "r²SCAN": 9}, "largest_force_ev_per_angstrom": 0.027, "relaxed_positions_of_atoms_that_moved_over_0.15_angstrom": {"In1": [0.24, 11.62, 8.74], "In2": [7.31, 8.32, 10.46], "In5": [6.48, 4.54, 4.55], "In7": [7.58, 6.27, 7.88], "In11": [10.68, 7.9, 8.82], "In12": [4.23, 9.74, 10.87], "In14": [8.39, 2.6, 1.95], "In17": [3.4, 4.79, 4.88], "In19": [1.01, 2.78, 6.74], "In20": [9.29, 2.81, 8.9], "In22": [4.79, 7.28, 5.98], "In23": [-0.89, 6.0, 6.5], "In24": [2.18, 9.95, 2.7], "In28": [4.55, 3.7, 1.15], "In30": [9.2, 2.05, 5.32], "In32": [10.43, 10.7, 0.09], "In33": [6.41, 4.01, 10.25], "In42": [5.65, 1.0, 2.18], "O44": [2.03, 3.79, 8.25], "O45": [2.38, 3.08, 5.26], "O46": [6.41, 7.77, 1.11], "O47": [0.32, 9.36, 10.91], "O50": [2.02, 0.9, 7.42], "O51": [0.33, 6.68, 8.07], "O53": [1.57, 1.32, 10.09], "O54": [8.92, 3.53, 0.12], "O55": [10.77, 9.68, 7.57], "O56": [9.7, 0.61, 9.15], "O64": [2.21, 9.1, 9.74], "O65": [5.86, 6.69, 4.18], "O67": [0.8, 0.35, 1.74], "O71": [4.78, 0.71, 3.97], "O73": [7.59, 0.91, 3.31], "O74": [4.66, 3.81, 3.45], "O76": [-0.83, 2.35, 7.82], "O79": [11.1, 4.24, 5.09], "O81": [8.76, 9.31, 5.76], "O82": [2.94, 9.92, 0.69], "O85": [3.52, 8.72, 3.92], "O89": [6.29, 10.48, 1.08], "O90": [7.75, 4.4, 2.95], "O93": [2.81, 6.5, 6.1], "O94": [7.42, 3.11, 5.7], "O97": [8.32, 6.07, 5.9], "O99": [2.08, 0.24, 4.21], "O101": [6.54, 2.32, 0.86], "O103": [8.99, 4.92, 8.63], "O104": [5.06, 5.13, 6.16], "O105": [5.98, 5.11, 0.73], "C106": [2.21, 9.39, -0.26]}}, {"charge": "+3", "unpaired_electrons": 1, "carriers": "some spread over the cell", "bonds_of_the_added_C": "O at 1.26, O at 1.27, O at 1.31 Å", "atoms_with_most_spin": [{"atom": "In24", "spin": 0.02, "from_the_added_atom_angstrom": 3.0, "bonds": "O at 2.08, O at 2.08, O at 2.15, O at 2.19, O at 2.22 Å"}], "other_minima": [{"uncorrected_energy_over_this_in_hse06_ev": 0.94, "unpaired_electrons": 1, "carriers": "on or beside the defect"}], "unpaired_electrons_tried_in_either_method": [1], "starts": {"HSE06": 3, "r²SCAN": 23}, "largest_force_ev_per_angstrom": 0.01, "relaxed_positions_of_atoms_that_moved_over_0.15_angstrom": {"In1": [0.24, 11.62, 8.74], "In2": [7.31, 8.31, 10.46], "In5": [6.49, 4.55, 4.56], "In7": [7.57, 6.27, 7.86], "In11": [10.68, 7.89, 8.82], "In12": [4.23, 9.74, 10.87], "In14": [8.4, 2.59, 1.95], "In17": [3.41, 4.78, 4.88], "In19": [1.02, 2.78, 6.74], "In20": [9.29, 2.81, 8.9], "In23": [-0.9, 5.99, 6.5], "In24": [2.2, 9.94, 2.71], "In28": [4.56, 3.69, 1.16], "In30": [9.21, 2.05, 5.32], "In32": [10.44, 10.69, 0.09], "In33": [6.41, 4.01, 10.26], "In42": [5.65, 0.99, 2.18], "O45": [2.39, 3.08, 5.26], "O46": [6.42, 7.77, 1.1], "O47": [0.32, 9.36, 10.9], "O50": [2.02, 0.9, 7.42], "O51": [0.33, 6.66, 8.08], "O53": [1.57, 1.32, 10.09], "O54": [8.93, 3.52, 0.11], "O55": [10.77, 9.68, 7.57], "O56": [9.71, 0.61, 9.15], "O64": [2.2, 9.1, 9.73], "O67": [0.81, 0.34, 1.74], "O71": [4.79, 0.7, 3.97], "O73": [7.59, 0.91, 3.3], "O74": [4.66, 3.8, 3.45], "O76": [-0.82, 2.35, 7.82], "O79": [11.09, 4.23, 5.09], "O81": [8.76, 9.3, 5.76], "O82": [2.94, 9.92, 0.69], "O85": [3.54, 8.69, 3.95], "O89": [6.31, 10.47, 1.07], "O90": [7.77, 4.39, 2.95], "O93": [2.8, 6.49, 6.11], "O94": [7.42, 3.11, 5.7], "O97": [8.31, 6.05, 5.89], "O99": [2.08, 0.23, 4.22], "O101": [6.54, 2.32, 0.86], "O103": [8.98, 4.91, 8.62], "O104": [5.06, 5.15, 6.16], "C106": [2.21, 9.39, -0.26]}}, {"charge": "+2", "unpaired_electrons": 0, "carriers": "on or beside the defect", "formation_energy_in_r2scan_ev": -1.05, "correction_included_in_hse06_ev": 0.45, "bonds_of_the_added_C": "O at 1.27, O at 1.29, In at 2.30 Å", "unpaired_electrons_tried_in_either_method": [0, 2], "starts": {"HSE06": 1, "r²SCAN": 30}, "largest_force_ev_per_angstrom": 0.008, "relaxed_positions_of_atoms_that_moved_over_0.15_angstrom": {"In1": [0.24, 11.57, 8.74], "In3": [4.36, 6.66, 10.74], "In5": [6.39, 4.51, 4.52], "In7": [7.52, 6.31, 7.87], "In11": [10.61, 7.85, 8.81], "In12": [4.15, 9.73, 10.96], "In17": [3.3, 4.76, 4.93], "In18": [6.65, 0.85, 10.41], "In19": [0.98, 2.73, 6.72], "In20": [9.27, 2.81, 8.8], "In23": [-0.87, 6.0, 6.47], "In24": [2.2, 10.02, 2.24], "In30": [9.12, 1.93, 5.18], "In32": [10.39, 10.71, 0.02], "In33": [6.37, 4.01, 10.24], "In42": [5.48, 0.68, 2.04], "O45": [2.44, 2.97, 5.31], "O47": [0.05, 9.36, 10.84], "O49": [8.58, 8.01, 8.71], "O50": [2.01, 0.84, 7.41], "O51": [0.3, 6.64, 8.09], "O53": [1.54, 1.3, 10.1], "O54": [8.83, 3.57, 0.18], "O55": [10.73, 9.67, 7.51], "O56": [9.66, 0.61, 9.08], "O57": [3.72, 7.16, 1.29], "O64": [2.12, 9.13, 10.15], "O67": [0.74, 0.45, 1.65], "O71": [5.07, 1.04, 3.98], "O74": [4.56, 3.88, 3.44], "O76": [-0.86, 2.3, 7.75], "O79": [11.18, 4.27, 5.08], "O80": [3.72, 8.84, 7.29], "O82": [4.23, 9.95, 1.89], "O94": [7.41, 3.13, 5.69], "O97": [8.37, 6.13, 5.95], "O101": [6.46, 2.2, 0.95], "O103": [8.9, 4.9, 8.65], "O104": [5.0, 5.15, 6.14], "C106": [1.95, 9.41, 0.04]}}, {"charge": "+1", "unpaired_electrons": 1, "carriers": "some spread over the cell", "bonds_of_the_added_C": "O at 1.27, O at 1.29, In at 2.29 Å", "atoms_with_most_spin": [{"atom": "In23", "spin": 0.02, "from_the_added_atom_angstrom": 6.2, "bonds": "O at 2.01, O at 2.04, O at 2.09, O at 2.11 Å"}], "unpaired_electrons_tried_in_either_method": [1], "starts": {"HSE06": 2, "r²SCAN": 27}, "largest_force_ev_per_angstrom": 0.008, "relaxed_positions_of_atoms_that_moved_over_0.15_angstrom": {"In1": [0.24, 11.57, 8.73], "In2": [7.23, 8.37, 10.55], "In3": [4.37, 6.66, 10.74], "In5": [6.4, 4.51, 4.52], "In7": [7.52, 6.31, 7.86], "In11": [10.61, 7.85, 8.8], "In12": [4.16, 9.73, 10.95], "In17": [3.31, 4.76, 4.93], "In18": [6.65, 0.85, 10.41], "In19": [0.98, 2.73, 6.71], "In20": [9.27, 2.81, 8.79], "In23": [-0.88, 5.99, 6.47], "In24": [2.2, 10.02, 2.24], "In30": [9.13, 1.93, 5.18], "In33": [6.38, 4.01, 10.25], "In42": [5.49, 0.68, 2.04], "O45": [2.45, 2.97, 5.31], "O47": [0.05, 9.37, 10.83], "O49": [8.58, 8.0, 8.71], "O50": [2.02, 0.84, 7.41], "O51": [0.3, 6.62, 8.1], "O53": [1.54, 1.3, 10.1], "O54": [8.83, 3.57, 0.18], "O56": [9.66, 0.62, 9.08], "O57": [3.72, 7.16, 1.29], "O64": [2.12, 9.14, 10.16], "O67": [0.74, 0.46, 1.64], "O71": [5.07, 1.04, 3.98], "O74": [4.57, 3.88, 3.43], "O76": [-0.85, 2.31, 7.74], "O79": [11.19, 4.27, 5.08], "O80": [3.72, 8.84, 7.29], "O82": [4.23, 9.95, 1.89], "O90": [7.76, 4.37, 2.97], "O94": [7.41, 3.12, 5.69], "O97": [8.35, 6.11, 5.93], "O101": [6.46, 2.2, 0.95], "O103": [8.89, 4.91, 8.64], "O104": [5.01, 5.16, 6.14], "C106": [1.95, 9.42, 0.04]}}, {"charge": "0", "unpaired_electrons": 0, "carriers": "some spread over the cell", "bonds_of_the_added_C": "O at 1.27, O at 1.29, In at 2.28 Å", "other_minima": [{"uncorrected_energy_over_this_in_hse06_ev": 0.29, "unpaired_electrons": 0, "carriers": "some trapped elsewhere in the film"}, {"uncorrected_energy_over_this_in_hse06_ev": 0.71, "unpaired_electrons": 0, "carriers": "on or beside the defect"}], "unpaired_electrons_tried_in_either_method": [0, 2], "starts": {"HSE06": 3, "r²SCAN": 29}, "largest_force_ev_per_angstrom": 0.045, "relaxed_positions_of_atoms_that_moved_over_0.15_angstrom": {"In1": [0.24, 11.58, 8.72], "In2": [7.23, 8.36, 10.55], "In3": [4.38, 6.65, 10.73], "In5": [6.42, 4.52, 4.53], "In7": [7.51, 6.31, 7.86], "In11": [10.62, 7.85, 8.79], "In12": [4.16, 9.74, 10.95], "In17": [3.32, 4.76, 4.93], "In18": [6.65, 0.86, 10.41], "In19": [0.99, 2.73, 6.71], "In20": [9.27, 2.82, 8.78], "In23": [-0.89, 5.99, 6.47], "In24": [2.19, 10.02, 2.24], "In30": [9.14, 1.94, 5.18], "In33": [6.38, 4.01, 10.25], "In42": [5.49, 0.68, 2.04], "O45": [2.46, 2.97, 5.31], "O47": [0.05, 9.37, 10.83], "O49": [8.58, 8.0, 8.7], "O50": [2.02, 0.85, 7.41], "O51": [0.3, 6.6, 8.1], "O53": [1.54, 1.3, 10.1], "O54": [8.83, 3.57, 0.19], "O56": [9.67, 0.62, 9.07], "O57": [3.73, 7.16, 1.28], "O64": [2.13, 9.16, 10.17], "O67": [0.73, 0.46, 1.64], "O71": [5.07, 1.03, 3.98], "O74": [4.58, 3.88, 3.43], "O76": [-0.85, 2.31, 7.74], "O79": [11.19, 4.27, 5.07], "O80": [3.73, 8.84, 7.29], "O82": [4.23, 9.95, 1.89], "O90": [7.77, 4.37, 2.97], "O94": [7.42, 3.12, 5.69], "O97": [8.33, 6.1, 5.92], "O101": [6.46, 2.21, 0.95], "O103": [8.89, 4.91, 8.64], "O104": [5.02, 5.16, 6.15], "C106": [1.95, 9.43, 0.05]}}, {"charge": "−1", "unpaired_electrons": 1, "carriers": "some spread over the cell", "bonds_of_the_added_C": "O at 1.27, O at 1.28, In at 2.25 Å", "shortest_new_or_shortened_unbridged_contacts_between_the_films_cations": ["In11–In31 at 2.70 Å"], "atoms_with_most_spin": [{"atom": "In31", "spin": 0.03, "from_the_added_atom_angstrom": 3.8, "bonds": "O at 2.09, O at 2.21, O at 2.27, O at 2.50, In at 2.70 Å"}], "other_minima": [{"uncorrected_energy_over_this_in_hse06_ev": 0.17, "unpaired_electrons": 1}], "unpaired_electrons_tried_in_either_method": [1, 3], "starts": {"HSE06": 2, "r²SCAN": 33}, "largest_force_ev_per_angstrom": 0.012, "relaxed_positions_of_atoms_that_moved_over_0.15_angstrom": {"In1": [0.25, 11.6, 8.75], "In5": [6.42, 4.57, 4.63], "In11": [10.91, 7.75, 8.53], "In12": [4.08, 9.79, 10.97], "In17": [3.31, 4.8, 4.92], "In19": [1.0, 2.71, 6.68], "In22": [4.68, 7.34, 5.97], "In23": [-0.99, 5.86, 6.44], "In24": [2.16, 10.01, 2.29], "In31": [2.03, 7.74, 7.92], "In42": [5.48, 0.59, 2.13], "O45": [2.48, 2.99, 5.31], "O47": [0.01, 9.45, 10.76], "O49": [8.83, 7.98, 8.56], "O50": [2.04, 0.84, 7.4], "O51": [-0.33, 5.75, 8.34], "O53": [1.55, 1.36, 10.09], "O55": [10.69, 9.84, 7.36], "O56": [9.67, 0.65, 9.1], "O57": [3.72, 7.15, 1.27], "O64": [2.12, 9.43, 10.25], "O67": [0.69, 0.49, 1.64], "O71": [5.08, 0.97, 4.06], "O74": [4.58, 3.89, 3.45], "O75": [1.43, 9.21, 5.99], "O76": [-0.83, 2.33, 7.75], "O79": [11.12, 4.17, 4.99], "O80": [3.69, 8.84, 7.29], "O82": [4.21, 9.91, 1.93], "O87": [10.02, 2.58, 3.15], "O94": [7.44, 3.12, 5.74], "O97": [8.22, 6.04, 5.93], "O104": [4.97, 5.18, 6.17], "C106": [1.86, 9.52, 0.11]}}, {"charge": "−2", "unpaired_electrons": 0, "carriers": "some spread over the cell", "bonds_of_the_added_C": "O at 1.27, O at 1.28, In at 2.25 Å", "shortest_new_or_shortened_unbridged_contacts_between_the_films_cations": ["In11–In31 at 2.68 Å"], "other_minima": [{"uncorrected_energy_over_this_in_hse06_ev": 0.83, "unpaired_electrons": 2}, {"uncorrected_energy_over_this_in_hse06_ev": 0.93, "unpaired_electrons": 0, "carriers": "on or beside the defect"}], "unpaired_electrons_tried_in_either_method": [0, 2], "starts": {"HSE06": 3, "r²SCAN": 39}, "largest_force_ev_per_angstrom": 0.013, "relaxed_positions_of_atoms_that_moved_over_0.15_angstrom": {"In1": [0.25, 11.61, 8.74], "In5": [6.43, 4.58, 4.65], "In11": [10.93, 7.74, 8.5], "In12": [4.06, 9.81, 10.96], "In17": [3.31, 4.8, 4.91], "In19": [1.0, 2.72, 6.67], "In22": [4.68, 7.35, 5.96], "In23": [-1.0, 5.85, 6.43], "In24": [2.15, 10.01, 2.28], "In31": [2.04, 7.75, 7.91], "In37": [8.63, 9.98, 7.71], "In42": [5.47, 0.58, 2.12], "O45": [2.49, 3.0, 5.31], "O47": [-0.01, 9.44, 10.75], "O49": [8.86, 7.98, 8.52], "O50": [2.05, 0.84, 7.39], "O51": [-0.35, 5.73, 8.33], "O53": [1.55, 1.37, 10.09], "O54": [8.69, 3.87, 0.46], "O55": [10.69, 9.86, 7.35], "O56": [9.68, 0.66, 9.09], "O57": [3.72, 7.15, 1.26], "O64": [2.09, 9.45, 10.24], "O67": [0.68, 0.5, 1.62], "O71": [5.07, 0.96, 4.06], "O72": [8.56, 7.3, 2.97], "O74": [4.58, 3.89, 3.44], "O75": [1.43, 9.22, 5.98], "O76": [-0.82, 2.34, 7.74], "O79": [11.13, 4.18, 4.98], "O80": [3.7, 8.84, 7.29], "O82": [4.2, 9.91, 1.93], "O87": [10.02, 2.58, 3.14], "O94": [7.44, 3.13, 5.75], "O97": [8.2, 6.03, 5.92], "O104": [4.97, 5.19, 6.17], "C106": [1.84, 9.52, 0.1]}}, {"charge": "−3", "unpaired_electrons": 1, "carriers": "some spread over the cell", "bonds_of_the_added_C": "O at 1.35, In at 2.17, In at 2.21 Å", "atoms_with_most_spin": [{"atom": "C106", "spin": 0.62}, {"atom": "O64", "spin": 0.14, "from_the_added_atom_angstrom": 1.3, "bonds": "C at 1.35, In at 2.11, In at 2.35 Å"}], "unpaired_electrons_tried_in_either_method": [1], "starts": {"HSE06": 3, "r²SCAN": 32}, "largest_force_ev_per_angstrom": 0.049, "relaxed_positions_of_atoms_that_moved_over_0.15_angstrom": {"In1": [0.59, 10.95, 9.16], "In2": [7.38, 8.35, 10.47], "In3": [4.15, 6.88, 10.8], "In4": [0.25, 0.89, 3.67], "In7": [7.6, 6.31, 7.83], "In11": [10.7, 7.91, 8.91], "In12": [4.38, 9.72, 10.96], "In16": [1.85, 6.2, 1.64], "In18": [6.64, 0.95, 10.41], "In21": [4.97, 8.22, 2.82], "In24": [2.03, 9.7, 1.29], "In28": [4.56, 3.74, 1.21], "In33": [6.39, 4.09, 10.25], "In34": [7.39, 6.17, 1.86], "In42": [5.37, 0.7, 2.03], "O46": [6.24, 7.85, 1.16], "O47": [-0.28, 9.6, 10.79], "O54": [8.78, 3.62, 0.26], "O57": [3.77, 6.88, 1.64], "O62": [7.19, 2.41, 8.98], "O63": [5.96, 5.4, 8.71], "O64": [1.77, 8.93, 9.42], "O67": [0.8, 0.38, 1.62], "O71": [5.16, 1.12, 4.0], "O78": [4.76, 0.26, 9.48], "O79": [11.52, 4.38, 5.04], "O80": [3.82, 8.8, 7.29], "O82": [4.11, 10.01, 1.9], "O85": [3.75, 8.49, 4.48], "O89": [6.63, 10.52, 0.98], "O90": [7.6, 4.41, 2.94], "O99": [2.22, 0.23, 4.28], "O100": [5.46, 8.27, 9.65], "O101": [6.42, 2.26, 1.0], "O103": [8.92, 4.93, 8.71], "O105": [5.9, 5.19, 0.63], "C106": [3.06, 8.77, -0.43]}}, {"charge": "−4", "unpaired_electrons": 0, "carriers": "some spread over the cell", "bonds_of_the_added_C": "O at 1.44, In at 2.16, In at 2.21, In at 2.31 Å", "unpaired_electrons_tried_in_either_method": [0], "starts": {"HSE06": 1, "r²SCAN": 44}, "largest_force_ev_per_angstrom": 0.018, "relaxed_positions_of_atoms_that_moved_over_0.15_angstrom": {"In2": [7.31, 8.36, 10.5], "In3": [3.98, 6.97, 10.89], "In4": [0.24, 0.89, 3.66], "In11": [10.75, 7.91, 8.93], "In12": [4.24, 9.83, 10.89], "In17": [3.06, 4.75, 5.01], "In18": [6.63, 0.97, 10.41], "In21": [4.97, 8.26, 2.85], "In24": [2.05, 9.67, 1.28], "In28": [4.56, 3.77, 1.22], "In33": [6.39, 4.13, 10.25], "In34": [7.34, 6.17, 1.84], "In42": [5.35, 0.71, 2.04], "O45": [2.44, 2.88, 5.45], "O46": [6.23, 7.86, 1.19], "O47": [-0.27, 9.6, 10.82], "O52": [1.82, 5.69, 3.67], "O53": [1.78, 1.1, 10.33], "O54": [8.78, 3.62, 0.26], "O57": [3.85, 6.74, 1.89], "O61": [3.64, 1.92, 1.66], "O62": [7.21, 2.42, 8.99], "O63": [6.02, 5.36, 8.65], "O64": [1.71, 8.85, 9.44], "O67": [0.8, 0.37, 1.62], "O71": [5.16, 1.13, 4.01], "O76": [-1.1, 2.86, 7.45], "O78": [4.79, 0.32, 9.41], "O79": [11.49, 4.36, 5.03], "O80": [3.82, 8.79, 7.31], "O82": [4.08, 10.03, 1.98], "O85": [3.76, 8.55, 4.54], "O89": [6.58, 10.53, 0.94], "O90": [7.54, 4.42, 2.92], "O99": [2.21, 0.24, 4.29], "O100": [5.42, 8.31, 9.68], "O101": [6.41, 2.28, 1.01], "O103": [8.96, 4.93, 8.72], "O105": [5.86, 5.24, 0.57], "C106": [3.07, 8.58, -0.34]}}]}